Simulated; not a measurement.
{"formula": "TiAu2", "space_group": "I4/mmm", "property": "vacancy", "of": {"defect": "Ti vacancy", "charge": 0}, "method": {"name": "r²SCAN supercell, relaxed in a fixed cell", "program": "dft", "known_error": "In 25 pure metals the vacancy's energy was 0.3 eV from the measured one on average and up to 1.1 eV off; no alloy or metallic compound was checked, and of magnetic compounds only two oxides, whose O vacancies were 0.3 and 0.9 eV too high."}, "notes": ["It is in an antiferromagnetic supercell of 48 atoms that repeats every 9.7 Å.", "In the compound the chemical potential of Ti is at most its element's, and wherever it is lower, the vacancy costs less by as much.", "The values leave out spin–orbit coupling.", "The remaining notes are on the crystal's structure and ground state.", "r²SCAN can give a metal moments that are too large, or that the real one lacks, and can choose the wrong order."], "values": {"formation_energy_with_its_atom_put_in_its_element_eV": 2.11, "the_same_with_no_atom_moved_eV": 2.23, "element_as": "ω-Ti (space group P6/mmm, lower in r²SCAN than its usual form)", "change_of_net_moment_muB": 1.7}, "structure": {"cell": {"a": 3.434, "c": 8.586}, "sites": [["Ti", "2a", 0, 0, 0], ["Au", "4e", 0, 0, 0.3356]], "relaxed_in": "r²SCAN", "starting_structure": "a calculated one from the Materials Project"}, "ground_state": {"method": "r²SCAN", "program": "dft", "energy_above_hull_meV_per_atom": 5, "magnetic_order": "antiferromagnetic"}, "notes_on_the_results": {"notes": ["Relaxing moves the nearest atoms: 10 Au by 0.03 Å inwards on average.", "A learned potential (PET-OMat) gave DFT its first guess, and found no other low minimum by pushing the atoms around this vacancy.", "The remaining notes are on the crystal's structure and ground state.", "The crystal lies 5 meV per atom above another structure of this formula, one from our own calculations in space group Cmcm."]}, "run_times": {"this_property": ["The learned potential PET-OMat, relaxations of a supercell with a vacancy (47 atoms, 1 defect position): 20 s on 16 vCPUs (Intel Xeon).", "r²SCAN relaxation in a fixed cell, 2 runs (3×3×3 k-mesh, spin-polarised): 40 s (48 atoms, 3 steps) and 49 s (47 atoms, 4 steps) on 16 vCPUs (AMD EPYC).", "r²SCAN single point, 2 runs (6 atoms, spin-polarised): 7 s (216 k-points) and 19 s (1,600 k-points) on 4 vCPUs (AMD EPYC).", "r²SCAN single point, 2 runs (47 atoms, spin-polarised): 31 s (3×3×3 k-mesh) and 2.0 min (200 k-points) on 16 vCPUs (AMD EPYC).", "Together these used 72 vCPU-minutes.", "Its runs, timed or not, include those on the perfect crystal, but not any shared ones behind its element's energy."]}}